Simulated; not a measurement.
{"formula": "Cs3Ba2PaS6", "space_group": "C2/m", "property": "refractive index and optical absorption", "method": {"name": "r²SCAN+rVV10 by independent particles, moved to HSE06's gap, without excitons, local fields, phonons or spin–orbit coupling", "program": "dft", "known_error": "In our tests on 54 crystals with direct gaps over 1.2 eV, it missed the refractive index measured below the gap by 3% on average, while Abbe numbers were about a quarter too high, and absorption near the edge was often only half the measured."}, "notes": ["If p, d or f levels of Pa form a band edge, spin–orbit coupling mixes them, which can brighten a weak or forbidden transition, though not one that parity forbids. r²SCAN+rVV10 misplaces the f levels of Pa, so the transitions from or to them are unreliable.", "The onsets share the error of HSE06's gap. In our three tests on gaps that end in an empty f level, HSE06 without spin–orbit coupling lay 0 to 1.1 eV above the measured optical gap.", "Coordinates of k are in the reciprocal axes of the conventional cell.", "The remaining notes are on the crystal's structure and ground state.", "Few compounds of Pa have been made, so a missing competing phase is likelier than usual.", "The gap in r²SCAN+rVV10 is typically 20 to 30% too narrow, by our tests.", "With spin–orbit coupling a gap in r²SCAN+rVV10 is usually too narrow, so it needn't be nearer the real one than the gap without."], "caution": "Some of these results are doubtful; see the notes after them.", "structure": {"cell": {"a": 7.703, "b": 13.277, "c": 8.327, "beta": 107.8}, "sites": [["Cs", "2a", 0, 0, 0], ["Cs", "4g", 0, 0.3246, 0], ["Ba", "4h", 0, 0.1657, 0.5], ["Pa", "2d", 0, 0.5, 0.5], ["S", "4i", 0.2793, 0, 0.6951], ["S", "8j", 0.2074, 0.356, 0.6906]], "relaxed_in": "r²SCAN+rVV10", "starting_structure": "a calculated one from the Alexandria database"}, "values": {"refractive_index_at_long_wavelengths": 2.06, "electronic_permittivity": 4.23, "refractive_index_at_589_nm": 2.14, "refractive_index_at_589_nm_by_polarisation": {"perpendicular to the ab plane": 2.12, "along b": 2.16, "along a": 2.16}, "birefringence_at_long_wavelengths": 0.036, "birefringence_at_589_nm": 0.044, "abbe_number": 15, "onset_of_direct_absorption_at_1_per_μm_eV": 3.61, "onset_above_band_gap_eV": 0.25, "onset_of_direct_absorption_at_10_per_μm_eV": 3.69, "direct_absorption_at_589_nm_per_μm": 0, "efficiency_of_an_ideal_solar_cell_0.5_μm_thick_by_direct_absorption_percent": 1.0}, "ground_state": {"method": "r²SCAN+rVV10", "program": "dft", "energy_above_hull_meV_per_atom": 0, "magnetic_order": "none"}, "notes_on_the_results": {"notes": ["Every transition is moved up by 1.04 eV, which makes the least direct gap 3.38 eV, as in HSE06. That is also its band gap, to within 0.02 eV.", "The transition across r²SCAN+rVV10's least direct gap, at a point near k = (0.08, 1, 0.33), is weak: its Kane energy 2|p|²/m is 0.01 eV, as a mean over polarisations. The first transition at that point whose mean Kane energy is 1 eV or more lies 1.83 eV higher.", "The polarisations' onsets lie close together: their spread, from where one reaches 1 per μm to where all do, is 0.05 eV.", "Up to 10 eV, the mean ε₂, smoothed by 0.1 eV, has peaks of 3.3 at 4.1 eV, 5.7 at 6.0 eV and 5.4 at 8.7 eV.", "Spin–orbit coupling, which is left out, narrows the least direct gap by 0.10 eV, and may move the onsets by as much."]}, "run_times": {"this_property": ["HSE06 single point with band energies (12 atoms, 3×3×3 k-mesh, bands at 8 k-points): 2.0 min on 16 vCPUs (AMD EPYC).", "r²SCAN+rVV10 single point with independent-particle optics (12 atoms, 45 k-points, 140 bands, k·p interpolation between the k-points): 1.8 min on 4 vCPUs (Intel Xeon).", "r²SCAN+rVV10 single point with independent-particle optics (12 atoms, 45 k-points, 1 k-point for the optics, 47 empty bands): 63 s on 4 vCPUs (Intel Xeon).", "Together these used 43 vCPU-minutes."]}}